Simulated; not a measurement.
{"material": "amorphous La₀.₆Be₀.₄O₁.₃ on GaSb", "family": "amorphous insulators on silicon, germanium and other cubic channels", "design": {"channel": "GaSb", "host": "La", "guest": "Be", "share": 0.4, "nitrogen": 0}, "what": "one cell of amorphous La₀.₆Be₀.₄O₁.₃", "formula": "Be19La28O61", "method": "Quenched from the melt with the learned potential PET-MAD, which also gave the vibrations, and relaxed with its cell in r²SCAN (our DFT code). The gap with vibrations is from one snapshot, so its difference from the gap at rest is noisy. A gap is at Γ. It passes over one filled level for every 20 anions, and up to as many empty ones that are spread over fewer than ten atoms. The optical permittivity is from r²SCAN in VASP.", "check_against_measurements": {"summary": "This method failed its check, against internal photoemission from one group on 12 channels and photoemission from seven groups on silicon. Between channels, a change in the insulator's conduction edge over the channel's valence edge was 0.68 eV off (root mean square), where 0.5 was allowed and predicting no change gives 0.70. A change of insulator was 0.69 eV off for electrons, against 0.64, and 0.87 for holes, against 0.92. Without silica, both were about twice as far off as predicting no change. Against internal photoemission, the conduction edges of insulators other than silica lay 0.5 eV too low on silicon, on average, and 0.5 eV too high on germanium. Barriers for holes were 0.7 eV too high on average, and Al₂O₃'s and HfO₂'s on silicon 0.9 to 2.3 eV too high. Nine of the alloy channels weren't compared, SiGe among them. The channel's gap, which the barrier for electrons subtracts, is unchecked, as are the density, the permittivity and the bonds.", "properties": {}}, "caveats": ["By our own rule, a cell is partly crystallised if its cations' strongest Bragg peak is over half a perfect crystal's. Glassy ones have 0.15 to 0.4 of it, and some lie between.", "The hybrid's gaps of these glasses can miss those of real films by about 2 eV either way. Silica's is 9.9 eV against a measured 8.9 (Afanas'ev and Stesmans, 2000)."], "quench_ps": 14.1, "partly_crystallised": false, "density_g_cm3": 5.599, "optical_permittivity_zz": 3.898, "gap_ev": {"r2scan": 4.104, "hse06": 5.162, "dielectric_dependent_pbe0": 5.962, "dielectric_dependent_pbe0_with_vibrations": 5.813}, "cations": {"Be": {"anions_around": 3.579, "median_bond_angstrom": 1.612}, "La": {"anions_around": 7.25, "median_bond_angstrom": 2.504}}, "largest_force_left_ev_angstrom": 0.03, "structure_from_learned_potential": {"lattice_angstrom": [[11.434, 0.0, 0.0], [0.0, 11.434, 0.0], [0.0, 0.0, 11.434]], "sites_fractional": [["O", 0.3643, 0.5616, 0.4145], ["O", 0.9816, 0.8703, 0.4296], ["Be", 0.1605, 0.3526, 0.1599], ["O", 0.3412, 0.3587, 0.7715], ["O", 0.9888, 0.6044, 0.2353], ["La", 0.1411, 0.2587, 0.7454], ["O", 0.5577, 0.2509, 0.9114], ["La", 0.9427, 0.5327, 0.5499], ["O", 0.9966, 0.7245, 0.6598], ["Be", 0.4128, 0.0944, 0.2557], ["O", 0.5733, 0.5869, 0.3076], ["La", 0.9626, 0.3516, 0.9943], ["O", 0.7818, 0.6423, 0.4364], ["La", 0.4706, 0.3901, 0.3466], ["O", 0.905, 0.3749, 0.4138], ["La", 0.7208, 0.295, 0.4944], ["O", 0.4328, 0.4277, 0.1198], ["La", 0.553, 0.3827, 0.748], ["La", 0.2005, 0.5936, 0.2849], ["O", 0.1611, 0.8907, 0.7723], ["O", 0.5861, 0.9959, 0.8373], ["O", 0.2916, 0.6591, 0.9057], ["La", 0.3028, 0.4609, 0.5927], ["Be", 0.2577, 0.9727, 0.8343], ["La", 0.619, 0.2779, 0.1088], ["Be", 0.3736, 0.1425, 0.4673], ["O", 0.4462, 0.5701, 0.6856], ["O", 0.3753, 0.9876, 0.1559], ["La", 0.8691, 0.1204, 0.2368], ["O", 0.9047, 0.793, 0.9714], ["La", 0.3429, 0.7434, 0.7221], ["La", 0.7564, 0.1599, 0.8502], ["La", 0.877, 0.8775, 0.6228], ["Be", 0.5214, 0.9647, 0.1726], ["Be", 0.1218, 0.6993, 0.5914], ["O", 0.1929, 0.6146, 0.6742], ["O", 0.8038, 0.9306, 0.2138], ["O", 0.0124, 0.0032, 0.1144], ["O", 0.284, 0.2127, 0.556], ["Be", 0.3499, 0.3165, 0.1555], ["O", 0.9845, 0.1878, 0.864], ["O", 0.558, 0.7745, 0.7353], ["La", 0.5774, 0.0153, 0.6296], ["Be", 0.5238, 0.8697, 0.8462], ["O", 0.5392, 0.4152, 0.5342], ["O", 0.5091, 0.1833, 0.4531], ["O", 0.6682, 0.3516, 0.3002], ["Be", 0.591, 0.1075, 0.3764], ["Be", 0.0429, 0.5855, 0.1052], ["O", 0.6656, 0.1993, 0.6739], ["Be", 0.8138, 0.4566, 0.754], ["O", 0.383, 0.8985, 0.8606], ["O", 0.5252, 0.0133, 0.3075], ["Be", 0.706, 0.4787, 0.9412], ["O", 0.7423, 0.4648, 0.6403], ["O", 0.1903, 0.824, 0.5518], ["O", 0.7699, 0.3865, 0.8627], ["O", 0.5711, 0.8358, 0.1704], ["La", 0.4306, 0.0964, 0.9526], ["La", 0.1814, 0.0961, 0.1622], ["O", 0.2518, 0.2759, 0.0661], ["La", 0.1065, 0.273, 0.4076], ["O", 0.104, 0.3812, 0.5777], ["O", 0.118, 0.414, 0.8718], ["La", 0.2957, 0.8038, 0.0498], ["O", 0.4907, 0.7598, 0.4318], ["La", 0.3423, 0.8899, 0.3874], ["Be", 0.0314, 0.9952, 0.4576], ["O", 0.1682, 0.8153, 0.3105], ["La", 0.0563, 0.6362, 0.843], ["La", 0.5552, 0.6252, 0.106], ["O", 0.0491, 0.2677, 0.1846], ["O", 0.0943, 0.6519, 0.4617], ["La", 0.7994, 0.5211, 0.2672], ["O", 0.3815, 0.0142, 0.5616], ["Be", 0.8621, 0.6777, 0.0305], ["Be", 0.1388, 0.916, 0.6401], ["O", 0.6973, 0.8896, 0.5385], ["Be", 0.5859, 0.689, 0.8409], ["O", 0.2828, 0.0933, 0.7649], ["Be", 0.4501, 0.6537, 0.3415], ["O", 0.1339, 0.4771, 0.1061], ["O", 0.1204, 0.709, 0.0811], ["O", 0.5621, 0.773, 0.946], ["O", 0.8393, 0.9807, 0.7972], ["La", 0.2981, 0.456, 0.9491], ["O", 0.2504, 0.3623, 0.2741], ["O", 0.4355, 0.2162, 0.1968], ["La", 0.713, 0.8931, 0.0267], ["O", 0.8086, 0.203, 0.0563], ["O", 0.3749, 0.6932, 0.2202], ["O", 0.6996, 0.466, 0.0736], ["O", 0.7681, 0.6946, 0.1282], ["La", 0.6808, 0.828, 0.343], ["O", 0.036, 0.0894, 0.3636], ["O", 0.7237, 0.1141, 0.3904], ["Be", 0.311, 0.1036, 0.6351], ["O", 0.9375, 0.5661, 0.01], ["O", 0.6216, 0.5629, 0.8746], ["Be", 0.1006, 0.7917, 0.4327], ["O", 0.9333, 0.5088, 0.7529], ["O", 0.3085, 0.0985, 0.3491], ["O", 0.5871, 0.0503, 0.0799], ["La", 0.0116, 0.9772, 0.91], ["O", 0.0535, 0.0096, 0.5928], ["La", 0.6012, 0.6165, 0.5516], ["La", 0.9799, 0.8157, 0.2089], ["O", 0.2154, 0.0018, 0.9698]]}, "structure_after_r2scan": {"lattice_angstrom": [[11.527, 0.207, 0.166], [0.207, 11.177, 0.201], [0.166, 0.201, 11.605]], "sites_fractional": [["O", 0.3669, 0.5535, 0.4065], ["O", 0.9822, 0.8687, 0.4298], ["Be", 0.158, 0.354, 0.1554], ["O", 0.3417, 0.3667, 0.7639], ["O", 0.9963, 0.5988, 0.239], ["La", 0.1381, 0.2698, 0.7477], ["O", 0.5396, 0.2671, 0.9151], ["La", 0.9442, 0.5303, 0.544], ["O", 0.9913, 0.7245, 0.6587], ["Be", 0.4102, 0.0983, 0.2631], ["O", 0.5773, 0.578, 0.3], ["La", 0.9494, 0.3475, 0.9884], ["O", 0.7857, 0.6342, 0.4202], ["La", 0.4839, 0.384, 0.3513], ["O", 0.9091, 0.3647, 0.4199], ["La", 0.7293, 0.2869, 0.4973], ["O", 0.4268, 0.4371, 0.1277], ["La", 0.5485, 0.3874, 0.7404], ["La", 0.2088, 0.588, 0.279], ["O", 0.1632, 0.9099, 0.764], ["O", 0.5802, 0.0028, 0.8345], ["O", 0.3054, 0.6608, 0.9109], ["La", 0.2986, 0.4724, 0.5874], ["Be", 0.2564, 0.9817, 0.8363], ["La", 0.6135, 0.2762, 0.1043], ["Be", 0.3739, 0.135, 0.4739], ["O", 0.4457, 0.5792, 0.668], ["O", 0.3733, 0.996, 0.1617], ["La", 0.862, 0.1261, 0.2398], ["O", 0.9009, 0.7907, 0.9644], ["La", 0.3401, 0.7532, 0.7243], ["La", 0.7468, 0.1554, 0.8493], ["La", 0.876, 0.8856, 0.6177], ["Be", 0.518, 0.9697, 0.171], ["Be", 0.12, 0.7008, 0.596], ["O", 0.1923, 0.6204, 0.6851], ["O", 0.7996, 0.9373, 0.2122], ["O", 0.0086, 0.0014, 0.1134], ["O", 0.2866, 0.2144, 0.5574], ["Be", 0.3485, 0.321, 0.1684], ["O", 0.9814, 0.1879, 0.859], ["O", 0.5479, 0.7821, 0.7398], ["La", 0.5798, 0.0068, 0.6278], ["Be", 0.5193, 0.8765, 0.8486], ["O", 0.5573, 0.4125, 0.5295], ["O", 0.5076, 0.1742, 0.4602], ["O", 0.6856, 0.3238, 0.2933], ["Be", 0.5909, 0.0989, 0.3836], ["Be", 0.0495, 0.5861, 0.1074], ["O", 0.6645, 0.1964, 0.6748], ["Be", 0.8144, 0.4509, 0.751], ["O", 0.3794, 0.9033, 0.8653], ["O", 0.527, 0.0142, 0.306], ["Be", 0.6949, 0.4756, 0.9333], ["O", 0.7501, 0.4683, 0.6377], ["O", 0.1864, 0.8271, 0.55], ["O", 0.7614, 0.3817, 0.8576], ["O", 0.5723, 0.8382, 0.1691], ["La", 0.4209, 0.1061, 0.9518], ["La", 0.1722, 0.094, 0.162], ["O", 0.2642, 0.2716, 0.0736], ["La", 0.1168, 0.26, 0.4178], ["O", 0.1043, 0.3845, 0.5739], ["O", 0.1205, 0.4135, 0.8808], ["La", 0.2938, 0.8063, 0.0492], ["O", 0.4919, 0.753, 0.4268], ["La", 0.3404, 0.8839, 0.3842], ["Be", 0.031, 0.9951, 0.4469], ["O", 0.1688, 0.8172, 0.3099], ["La", 0.0475, 0.6274, 0.8417], ["La", 0.5532, 0.6261, 0.1065], ["O", 0.0441, 0.2735, 0.1669], ["O", 0.1061, 0.6471, 0.4683], ["La", 0.8064, 0.5132, 0.2615], ["O", 0.3814, 0.0072, 0.5732], ["Be", 0.8644, 0.6781, 0.0351], ["Be", 0.1389, 0.9291, 0.6317], ["O", 0.6949, 0.8512, 0.5496], ["Be", 0.5808, 0.6937, 0.8432], ["O", 0.2876, 0.1064, 0.7717], ["Be", 0.4549, 0.6479, 0.3395], ["O", 0.15, 0.4853, 0.1036], ["O", 0.1173, 0.7181, 0.0819], ["O", 0.5673, 0.7779, 0.9466], ["O", 0.8407, 0.9819, 0.7929], ["La", 0.3052, 0.4521, 0.9495], ["O", 0.2397, 0.3567, 0.2752], ["O", 0.4408, 0.2244, 0.2144], ["La", 0.7127, 0.895, 0.0279], ["O", 0.8044, 0.1948, 0.0547], ["O", 0.3785, 0.6998, 0.2233], ["O", 0.7011, 0.4663, 0.0646], ["O", 0.7732, 0.6969, 0.1344], ["La", 0.6806, 0.8301, 0.3387], ["O", 0.0357, 0.088, 0.3481], ["O", 0.7198, 0.0848, 0.4162], ["Be", 0.3158, 0.1073, 0.643], ["O", 0.9419, 0.563, 0.0217], ["O", 0.6094, 0.561, 0.8675], ["Be", 0.1049, 0.7894, 0.4326], ["O", 0.9358, 0.4942, 0.7559], ["O", 0.3076, 0.0974, 0.3595], ["O", 0.5799, 0.0568, 0.0739], ["La", 0.0097, 0.9759, 0.912], ["O", 0.0543, 0.0238, 0.575], ["La", 0.6123, 0.6294, 0.5559], ["La", 0.9784, 0.8137, 0.2163], ["O", 0.2094, 0.0053, 0.9698]]}, "run_times": ["r²SCAN and HSE06 on the channel's crystal in our DFT code (8 atoms): 64 s on 16 vCPUs (AMD EPYC).", "melt, quench and vibrations of the glass with PET-MAD, 6 runs (108 atoms): 2,262 to 2,686 s each on 4 vCPUs (AMD EPYC).", "r²SCAN relaxation of the glass in our DFT code, 6 runs (108 atoms): 210 to 685 s each on 16 vCPUs (AMD EPYC, Intel Xeon).", "levels of the glass in our DFT code, once with HSE06 and twice with dielectric-dependent PBE0, 6 runs (108 atoms): 259 to 440 s each on 16 vCPUs (AMD EPYC, Intel Xeon).", "melt and quench of the insulator on the channel with PET-MAD, 10 runs (261 atoms): 634 to 1,539 s each on 16 vCPUs (AMD EPYC, Intel Xeon).", "r²SCAN relaxation of the stack in our DFT code, 10 runs (261 atoms): 400 to 1,445 s each on 16 vCPUs (AMD EPYC, Intel Xeon)."]}